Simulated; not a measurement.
{"formula": "Hf2Pd3Cu", "space_group": "P4mm", "property": "orbital make-up of the electronic states", "method": {"name": "r²SCAN, with Löwdin's projections of the states", "program": "our DFT code", "known_error": "In our tests on 61 crystals, our DFT code and VASP agreed within 0.05 eV on a centre and 1 point on a share nine times in ten, but another choice of orbitals often changes a share by 10 to 60% of itself, and typically moves a centre by 0.1 eV, or by 0.3 for an early metal's d and 0.7 for a metal's p."}, "notes": ["Our DFT code projects the states on free atoms' orbitals, made orthogonal by Löwdin's method, and our own script averages over energy, so counts and shares are approximate.", "A shell's centre is the mean energy of the middle 80% of its filled states, over all its element's atoms, and its marks are the means around their 10% and 90% points. Its count includes its share of the bonds, so a formally empty shell has one too.", "Energies are from the Fermi level, and states are counted down to −12 eV, or −17 for Hf 5d. A shell may have gaps between its marks, so its centre is a mean and needn't be a level. Weight in a distant band can pull a mark far out, and the centre too.", "Densities of states are of both spins, and are converged to about 5%, except beside narrow peaks and in dips. Those at the Fermi level are averaged over about 0.1 eV, so beside a steep edge they take in its tail.", "The rest of the states lies in shells that aren't named, such as most elements' outer s, or in no orbital, as between the atoms. Most metals' empty p shells aren't projected on, so their neighbours' counts and shares take in part of that weight.", "These states are calculated without spin–orbit coupling, which would split Hf 5d."], "structure": {"cell": {"a": 3.399, "c": 8.51}, "sites": [["Hf", "1a", 0, 0, 0], ["Hf", "1b", 0.5, 0.5, 0.499], ["Pd", "1a", 0, 0, 0.3231], ["Pd", "1a", 0, 0, 0.6598], ["Pd", "1b", 0.5, 0.5, 0.8483], ["Cu", "1b", 0.5, 0.5, 0.1686]], "relaxed_in": "r²SCAN", "starting_structure": "a calculated one from the Open Quantum Materials Database"}, "values": {"filled_shells": {"Hf 5d": {"electrons_per_atom": 2.9, "centre_eV": -2.7, "lower_mark_eV": -5.0, "upper_mark_eV": -0.4}, "Pd 4d": {"electrons_per_atom": 9.2, "centre_eV": -3.45, "lower_mark_eV": -4.9, "upper_mark_eV": -1.9}, "Cu 3d": {"electrons_per_atom": 9.7, "centre_eV": -3.1, "lower_mark_eV": -4.3, "upper_mark_eV": -2.1}}, "states_at_the_fermi_level_per_eV_per_atom": 0.3, "mean_states_per_eV_per_atom_in_ranges_from_the_fermi_level": {"−1.5 to 0 eV": 0.53, "−0.3 to 0 eV": 0.39, "0 to 0.3 eV": 0.32, "0 to 1.5 eV": 0.35}, "shares_at_the_fermi_level_percent": {"Hf 5d": 48, "Pd 4d": 14, "Cu 3d": 2, "the rest": 36}, "states_at_the_fermi_level_per_eV_per_atom_of_its_element": {"Hf 5d": 0.43, "Pd 4d": 0.085, "Cu 3d": 0.029}}, "ground_state": {"method": "r²SCAN", "program": "our DFT code", "energy_above_hull_meV_per_atom": 0, "magnetic_order": "none"}, "notes_on_the_results": {"notes": ["Within 1.5 eV of the Fermi level the density of states, per eV and atom and averaged over about 0.1 eV, is highest (0.70) at the lower end of that range. Within 1.5 eV of the Fermi level it is lowest (0.19) at +1.20 eV."]}, "run_times": {"this_property": ["Our DFT code, r²SCAN single point with density of states (6 atoms, 484 k-points, 2,888-point k-mesh for the density of states): 76 s on 4 vCPUs (AMD EPYC)."]}}